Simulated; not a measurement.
{"formula": "Sb2O3", "space_group": "Pccn", "property": "quasiparticle band gap", "method": {"name": "G₀W₀ from r²SCAN, without phonons or spin–orbit coupling, but for the values that name the coupling", "program": "dft", "known_error": "In our tests on 25 oxides such as SnO₂, CaO and LaAlO₃, G₀W₀ from r²SCAN missed 12 measured band gaps by 0.4 eV on average, either way, and lay 0.3 above 13 edges of absorption."}, "notes": ["For the gap with spin–orbit coupling, each band edge is moved as the coupling moves it in r²SCAN.", "Excitons absorb light below this gap: by some tens of meV in a covalent semiconductor, by up to several tenths of an eV in an oxide, and by 1 to 4 eV where molecular ions or separate groups, such as NO₂⁻ or VO₄³⁻, hold them.", "The DFT code gives the quasiparticle levels, and our own scripts extrapolate them in plane waves and k-points and interpolate them onto a denser mesh of k-points."], "caution": "The crystal's structure or ground state is in some doubt; see the notes after the results.", "values": {"band_gap_eV": 3.84, "gap_type": "direct", "valence_top_at": "Γ", "conduction_bottom_at": "Γ", "least_direct_gap_eV": 3.84, "numerical_error_eV": 0.07, "quasiparticle_weight_at_valence_top": 0.78, "quasiparticle_weight_at_conduction_bottom": 0.82, "gap_between_the_same_states_in_r²SCAN_eV": 2.66, "gap_between_the_same_states_with_bare_exchange_eV": 9.0, "band_gap_with_spin_orbit_eV": 3.82, "least_direct_gap_with_spin_orbit_eV": 3.82}, "measured": ["Measured: band gap 3.32 eV (powder, UV-Vis diffuse reflectance).", "Measured: optical gap 3.3 eV (orthorhombic)."], "structure": {"cell": {"a": 5.029, "b": 12.519, "c": 5.438}, "sites": [["Sb", "8e", 0.0465, 0.1274, 0.1786], ["O", "4c", 0.25, 0.25, 0.5247], ["O", "8e", 0.152, 0.0592, 0.8567]], "relaxed_in": "r²SCAN", "starting_structure": "a measured one from the Crystallography Open Database"}, "ground_state": {"method": "r²SCAN", "program": "dft", "energy_above_hull_meV_per_atom": 0, "band_gap_eV": 2.66, "band_gap_with_spin_orbit_eV": 2.65, "magnetic_order": "none"}, "notes_on_the_results": {"notes": ["On 18 k-points, with the screening and the empty bands cut off at 100 eV, G₀W₀'s gap is an unconverged 3.49 eV. Extrapolating the mesh, from 8 and 18 points, changes that by −0.01 eV. Extrapolating the basis, by runs with harder PAW files and cutoffs of up to 260 eV on a coarser mesh, and by a remainder that is fitted to higher cutoffs in small cells, changes it by +0.35 eV. The numerical error is about ±0.07 eV, mostly from the basis.", "Spin–orbit coupling changes r²SCAN's gap by under 0.02 eV.", "The remaining notes are on the crystal's structure and ground state.", "The crystal's relaxation moved far from the starting structure."]}, "run_times": {"this_property": ["G₀W₀@r²SCAN quasiparticle energies with their ground state, 3 runs (20 atoms): from 32 s (4 k-points, 873 bands, 100 eV screening cutoff) to 57 s (4 k-points, 956 bands, 105 eV screening cutoff) on 4 vCPUs (AMD EPYC), summing to 2.3 min.", "G₀W₀@r²SCAN quasiparticle energies with their ground state, 2 runs (20 atoms): 24 s (18 k-points, 873 bands, 100 eV screening cutoff) and 36 s (4 k-points, 1,768 bands, 165 eV screening cutoff) on 16 vCPUs (AMD EPYC).", "G₀W₀@r²SCAN quasiparticle energies with their ground state (20 atoms, 4 k-points, 3,379 bands, 260 eV screening cutoff): 40 s on 60 vCPUs (AMD EPYC).", "r²SCAN single point with band energies (20 atoms, 36 k-points, bands at 8 k-points): 21 s on 4 vCPUs (Intel Xeon).", "r²SCAN+SOC single point with band energies (20 atoms, 36 k-points, with a search for the band edges over many further k-points): 18 s on 16 vCPUs (AMD EPYC).", "Together these used 71 vCPU-minutes."]}}